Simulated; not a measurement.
{"formula": "RbK3Na2I6", "space_group": "C2/m", "property": "Bader charges", "method": {"name": "r²SCAN+rVV10, with Bader's analysis of the density", "program": "our DFT code", "known_error": "In our tests on over 100 crystals, our DFT code's and VASP's mean charges of an element differed by 0.01 e in the median, and by about 0.3 e at most, in perchlorates, where our DFT code's match a calculation with all the electrons."}, "notes": ["A Bader charge is not an oxidation state: in a salt it's usually smaller, and in an alloy it also counts how the atoms share the space.", "Our own script averages the atoms' charges, and gives any maximum of the density on a bond between two like atoms of a non-metal or metalloid to those atoms.", "The values leave out spin–orbit coupling.", "The remaining notes are on the crystal's structure and ground state.", "The gap of a halide in r²SCAN+rVV10 is typically 25 to 35% too narrow, by our tests.", "With spin–orbit coupling a gap in r²SCAN+rVV10 is usually too narrow, so it needn't be nearer the real one than the gap without."], "structure": {"cell": {"a": 21.13, "b": 4.844, "c": 9.767, "beta": 103.3}, "sites": [["Rb", "2a", 0, 0, 0], ["K", "2c", 0, 0, 0.5], ["K", "4i", 0.3372, 0, 0.1688], ["Na", "4i", 0.3291, 0, 0.66], ["I", "4i", 0.1713, 0, 0.1038], ["I", "4i", 0.1714, 0, 0.5713], ["I", "4i", 0.4905, 0, 0.736]], "relaxed_in": "r²SCAN+rVV10", "starting_structure": "a calculated one from the Alexandria database"}, "values": {"mean_charges_e": {"Rb": 0.8, "K": 0.82, "Na": 0.88, "I": -0.84}, "mean_basin_volumes_Å3": {"Rb": 28.3, "K": 22.9, "Na": 11.1, "I": 61.1}}, "ground_state": {"method": "r²SCAN+rVV10", "program": "our DFT code", "energy_above_hull_meV_per_atom": 21, "magnetic_order": "none"}, "run_times": {"this_property": ["Our DFT code, r²SCAN+rVV10 single point with Bader charges (12 atoms, 96 k-points): 11 s on 16 vCPUs (AMD EPYC)."]}}